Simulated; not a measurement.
{"formula": "W6MoCr", "space_group": "Cmmm", "property": "orbital make-up of the electronic states", "method": {"name": "r²SCAN, with Löwdin's projections of the states", "program": "our DFT code", "known_error": "In our tests on 61 crystals, our DFT code and VASP agreed within 0.05 eV on a centre and 1 point on a share nine times in ten, but another choice of orbitals often changes a share by 10 to 60% of itself, and typically moves a centre by 0.1 eV, or by 0.3 for an early metal's d and 0.7 for a metal's p."}, "notes": ["Our DFT code projects the states on free atoms' orbitals, made orthogonal by Löwdin's method, and our own script averages over energy, so counts and shares are approximate.", "A shell's centre is the mean energy of the middle 80% of its filled states, over all its element's atoms, and its marks are the means around their 10% and 90% points. Its count includes its share of the bonds, so a formally empty shell has one too.", "Energies are from the Fermi level, and states are counted down to −17 eV. A shell may have gaps between its marks, so its centre is a mean and needn't be a level. Weight in a distant band can pull a mark far out, and the centre too.", "Densities of states are of both spins, and are converged to about 5%, except beside narrow peaks and in dips. Those at the Fermi level are averaged over about 0.1 eV, so beside a steep edge they take in its tail.", "The rest of the states lies in shells that aren't named, such as most elements' outer s, or in no orbital, as between the atoms. Most metals' empty p shells aren't projected on, so their neighbours' counts and shares take in part of that weight.", "These states are calculated without spin–orbit coupling, which would split W 5d.", "The remaining notes are on the crystal's structure and ground state.", "r²SCAN puts the magnetic metals Cr, Fe and Co too low in energy beside many of their compounds, so one that has been made can seem unstable, most of all where that element is among its competing phases."], "caution": "The crystal's structure or ground state is in some doubt; see the notes after the results.", "structure": {"cell": {"a": 6.266, "b": 8.87, "c": 4.431}, "sites": [["W", "4e", 0.25, 0.25, 0], ["W", "4h", 0.2538, 0, 0.5], ["W", "4j", 0, 0.2513, 0.5], ["Mo", "2a", 0, 0, 0], ["Cr", "2b", 0.5, 0, 0]], "relaxed_in": "r²SCAN", "starting_structure": "a calculated one from the Alexandria database"}, "values": {"filled_shells": {"W 5d": {"electrons_per_atom": 4.9, "centre_eV": -3.16, "lower_mark_eV": -5.3, "upper_mark_eV": -1.3}, "Mo 4d": {"electrons_per_atom": 5.3, "centre_eV": -3.11, "lower_mark_eV": -5.3, "upper_mark_eV": -1.2}, "Cr 3d": {"electrons_per_atom": 5.1, "centre_eV": -2.18, "lower_mark_eV": -4.4, "upper_mark_eV": -0.7}}, "states_at_the_fermi_level_per_eV_per_atom": 0.41, "mean_states_per_eV_per_atom_in_ranges_from_the_fermi_level": {"−1.5 to 0 eV": 0.58, "−0.3 to 0 eV": 0.46, "0 to 0.3 eV": 0.44, "0 to 1.5 eV": 0.83}, "shares_at_the_fermi_level_percent": {"W 5d": 54, "Cr 3d": 21, "Mo 4d": 11, "the rest": 14}, "states_at_the_fermi_level_per_eV_per_atom_of_its_element": {"W 5d": 0.29, "Mo 4d": 0.35, "Cr 3d": 0.69}}, "ground_state": {"method": "r²SCAN", "program": "our DFT code", "energy_above_hull_meV_per_atom": 72, "magnetic_order": "ferromagnetic", "kind_of_order_is_decided_in_this_method": false}, "notes_on_the_results": {"notes": ["Within 1.5 eV of the Fermi level the density of states, per eV and atom and averaged over about 0.1 eV, is highest (1.24) at the lower end of that range. Within 1.5 eV of the Fermi level it is lowest (0.35) at −0.60 eV.", "The remaining notes are on the crystal's structure and ground state.", "The magnetic order is undecided, since the lowest states are too close to rank with confidence. DFT often gives a metal weak moments that the real one lacks, so this one's may not be real."]}, "run_times": {"this_property": ["Our DFT code, r²SCAN single point with density of states, 2 runs (8 atoms, 2,535-point k-mesh for the density of states, spin-polarised): 71 s (392 k-points) and 1.7 min (1,452 k-points) on 16 vCPUs (AMD EPYC)."]}}